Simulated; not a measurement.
{"formula": "Rb3KRh2O6", "space_group": "C2/m", "property": "effective masses", "method": {"name": "r²SCAN without spin–orbit coupling or phonons, as the bare bands' conductivity masses, averaged over each edge's carriers at 300 K", "program": "The DFT code and BoltzTraP2 26.3.1"}, "notes": ["A carrier's mass is the harmonic mean over directions.", "The distance to the next band is the least at one k-point, among the states within 0.1 eV of the edge.", "The moments are held in their order, which a real crystal may have lost at 300 K. Another order, even of nearly the same energy, can halve or double a heavy mass.", "Values are capped at 50 mₑ. A heavier mass is only rough, and the interpolation's noise can make it far too light.", "Coordinates of k are in the reciprocal axes of the conventional cell.", "The remaining notes are on the crystal's structure and ground state.", "r²SCAN can choose the wrong magnetic order, or give one to a crystal that really has none."], "caution": "Some of these results are doubtful; see the notes after them.", "structure": {"cell": {"a": 11.031, "b": 6.581, "c": 7.401, "beta": 101.81}, "sites": [["Rb", "2a", 0, 0, 0], ["Rb", "4i", 0.3229, 0, 0.7352], ["K", "2c", 0, 0, 0.5], ["Rh", "4i", 0.3355, 0, 0.2584], ["O", "4i", 0.1937, 0, 0.3471], ["O", "8j", 0.1047, 0.2591, 0.7783]], "relaxed_in": "r²SCAN", "starting_structure": "a calculated one from the Alexandria database"}, "values": {"electron_mass_mₑ": "over 50", "electron_masses_by_direction_mₑ": {"along b": 28, "at 14° from c": "over 50", "at 14° from the normal to the bc plane": "over 50"}, "electron_density_of_states_mass_mₑ": 24, "effective_density_of_conduction_states_at_300_K_per_cm3": 3e+21, "conduction_bottom_at": "zone-boundary point k = (0.5, 0.5, −0.5)", "distance_to_the_next_conduction_band_of_its_spin_eV": 0.6, "hole_mass_mₑ": 47, "hole_masses_by_direction_mₑ": {"at 4° from a": 25, "along b": "over 50", "at 4° from the normal to the ab plane": "over 50"}, "hole_density_of_states_mass_mₑ": 18, "effective_density_of_valence_states_at_300_K_per_cm3": 1.9e+21, "valence_top_at": "zone-boundary point k = (1, 0, 0)", "distance_to_the_next_valence_band_of_its_spin_eV": 0.29}, "ground_state": {"method": "r²SCAN", "program": "dft", "energy_above_hull_meV_per_atom": 88, "magnetic_order": "antiferromagnetic", "kind_of_order_is_decided_in_this_method": false}, "notes_on_the_results": {"notes": ["Electrons, whose edge lies at the zone-boundary point k = (0.5, 0.5, −0.5): 28.5 mₑ along b, 150 at 14° from c and 270 at 14° from the normal to the bc plane, with a harmonic mean of 66. Their density-of-states mass, with all bands and valleys, is 24.4 mₑ. At the edge's own wavevector, the next band of its spin lies 0.66 eV higher. Among the states within 0.1 eV of the edge, that vertical distance falls to about 0.60 eV.", "Holes, whose edge lies at the zone-boundary point k = (1, 0, 0): 25.0 mₑ at 4° from a, 75 along b and 100 at 4° from the normal to the ab plane, with a harmonic mean of 47.4. Their density-of-states mass, with all bands and valleys, is 17.7 mₑ. At the edge's own wavevector, the next band of its spin lies 0.31 eV lower. Among the states within 0.1 eV of the edge, that vertical distance falls to about 0.29 eV.", "The gap of these bands, 0.66 eV, is well under HSE06's, 2.10, so their edges may be other states than the real ones, or have other shapes.", "The remaining notes are on the crystal's structure and ground state.", "The crystal's relaxation moved far from the starting structure.", "The crystal's relaxation began in space group P-3m1 with 12 atoms in the primitive cell, and didn't keep that symmetry.", "The magnetic order is undecided, since the lowest states are too close to rank with confidence.", "The gap depends on the order: in r²SCAN and on the same k-points, another state, with a net moment of 2.0 μB per formula unit, has a gap that is 0.10 eV narrower.", "Without a U, the gap in r²SCAN of a compound with moments on an open d shell can be several times too narrow.", "The ground state leaves out spin–orbit coupling, which is strong on Rh, and can change or remove the moments, and with them the order and any gap."], "on_the_method": {"known_error": "We have no test on magnets or on bands as narrow as its electrons' and holes', whose masses depend strongly on the functional, and whose real carriers often hop as small polarons."}}, "run_times": {"this_property": ["r²SCAN single point with band energies, 4 runs (12 atoms, 180 k-points, spin-polarised): from 21 s (bands at 40 k-points) to 72 s (bands at 320 k-points) on 16 vCPUs (Intel Xeon), summing to 3.3 min.", "BoltzTraP2, band interpolation and Boltzmann transport (12 atoms, 6 bands, 69 irreducible k-points): 4 s on 4 vCPUs (AMD EPYC).", "Together these used 53 vCPU-minutes."]}}